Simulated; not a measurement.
{"formula": "Na2CeCuCl8", "space_group": "P-1", "property": "band gap", "method": {"name": "HSE06, without phonons or spin–orbit coupling", "program": "dft", "known_error": "In our tests on 44 magnetic insulators of 3d metals, HSE06 missed the measured gap, mostly an edge of absorption, by 0.7 eV on average, and was usually too wide."}, "notes": ["Whether the gap is direct is judged in the zone of the magnetic cell, which is twice as large as the crystal's primitive cell and folds its bands.", "The remaining notes are on the crystal's structure and ground state.", "r²SCAN binds monovalent Cu in halides too weakly against divalent Cu and the metal, by 0.3 to 0.5 eV for each Cu atom in our tests against measurement. So it makes the real CuCl, CuBr and CuI unstable, and halides with less Cu too stable.", "r²SCAN+rVV10 can choose the wrong magnetic order, or give one to a crystal that really has none."], "structure": {"cell": {"a": 6.104, "b": 6.32, "c": 7.888, "alpha": 86.11, "beta": 85.85, "gamma": 85.48}, "sites": [["Na", "2i", 0.483, 0.48, 0.2726], ["Ce", "1a", 0, 0, 0], ["Cu", "1b", 0, 0, 0.5], ["Cl", "2i", 0.2119, 0.1348, 0.2596], ["Cl", "2i", 0.2215, 0.6988, 0.5069], ["Cl", "2i", 0.2528, 0.6494, 0.0039], ["Cl", "2i", 0.2579, 0.1642, 0.7593]], "relaxed_in": "r²SCAN+rVV10", "starting_structure": "a calculated one from the Alexandria database"}, "values": {"band_gap_eV": 2.39, "gap_type": "direct", "least_direct_gap_eV": 2.39, "sizes_of_the_largest_moments_within_atomic_spheres_μB": {"Cu": 0.67}}, "ground_state": {"method": "r²SCAN+rVV10", "program": "dft", "energy_above_hull_meV_per_atom": 53, "band_gap_eV": 1.04, "magnetic_order": "antiferromagnetic"}, "run_times": {"this_property": ["HSE06 single point with band energies (24 atoms, 18 k-points, bands at 6 k-points, spin-polarised): 8.6 min on 32 vCPUs (Intel Xeon)."]}}